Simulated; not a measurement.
{"formula": "Mg2Zn", "space_group": "P-62m", "property": "plasma frequency and Fermi velocity", "method": {"name": "r²SCAN", "program": "The DFT code and BoltzTraP2 26.3.1", "known_error": "In our tests on 28 metals, its plasma frequencies missed the measured ones by 13% in the median and were mostly too high, most of all in the magnets Fe and FeSn, at 1.7 and 2.6 times the measured."}, "notes": ["BoltzTraP2 interpolated the bands from 693 irreducible k-points. The sums over the Fermi surface are at 300 K, without spin–orbit coupling. The plasma frequency is Drude's, unscreened. All electrons are taken to have one mean free path λ, which isn't calculated. Correlations that make electrons heavier are left out."], "values": {"plasma_frequency_eV": 5.72, "rms_fermi_velocity_1e5_m_per_s": 9.31, "resistivity_times_mean_free_path_1e-16_ohm_m2": 15.0, "lowest_plasma_frequency_eV": 5.49, "highest_plasma_frequency_eV": 6.14, "resistivity_times_mean_free_path_along_best_axis_1e-16_ohm_m2": 13.7, "resistivity_times_mean_free_path_along_worst_axis_1e-16_ohm_m2": 15.7}, "structure": {"cell": {"a": 7.837, "c": 3.225}, "sites": [["Mg", "3f", 0.3793, 0, 0], ["Mg", "3g", 0.7173, 0, 0.5], ["Zn", "1a", 0, 0, 0], ["Zn", "2d", "1/3", "2/3", 0.5]], "relaxed_in": "r²SCAN", "starting_structure": "a calculated one from the Alexandria database"}, "ground_state": {"method": "r²SCAN", "program": "dft", "energy_above_hull_meV_per_atom": 12, "magnetic_order": "none"}, "notes_on_the_results": {"notes": ["The plasma frequency is 5.49 eV in the ab plane and 6.14 along c, with a root mean square of 5.72. On their own k-mesh, these sums have 0.27 states per eV and atom at the Fermi level.", "The resistivity times λ is 15.7 × 10⁻¹⁶ Ω m² in the ab plane and 13.7 along c, with a harmonic mean of 15.0.", "The remaining notes are on the crystal's structure and ground state.", "Another structure of this formula, one from Alexandria in space group Ibam, lies 7 meV per atom below the crystal."]}, "run_times": {"this_property": ["r²SCAN single point with band energies (9 atoms, 300 k-points, bands at 56 k-points): 16 s on 4 vCPUs (AMD EPYC).", "r²SCAN single point with band energies, 6 runs (9 atoms, 300 k-points): from 9 s (bands at 132 k-points) to 19 s (bands at 693 k-points) on 16 vCPUs (AMD EPYC), summing to 87 s.", "BoltzTraP2, band interpolation and Boltzmann transport, 4 runs (9 atoms, 8 bands): from 11 s (56 irreducible k-points) to 24 s (693 irreducible k-points) on 4 vCPUs (AMD EPYC), summing to 62 s.", "Together these used 28 vCPU-minutes."]}}